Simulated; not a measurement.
{"formula": "K2NaAlH6", "space_group": "Fm-3m", "property": "spin–orbit splittings at the band edges", "method": {"name": "r²SCAN with spin–orbit coupling", "program": "dft", "known_error": "In our tests on 11 semiconductors with no atom heavier than tellurium, r²SCAN's split-off energies were typically 5% under the measured ones (in Carrier and Wei, arXiv:cond-mat/0403409), while its gaps are usually too narrow, and its spin splittings have had only one test against measurement (Sakano et al., arXiv:1205.3005)."}, "notes": ["The bands, and so the gap, were made self-consistent with spin–orbit coupling, with no atom moved.", "The crystal has an inversion, which with time reversal keeps every level twofold, so no band's spins are split.", "The remaining notes are on the crystal's structure and ground state.", "The gap in r²SCAN is typically 20 to 30% too narrow, by our tests."], "values": {"r²SCAN_gap_without_the_coupling_eV": 3.05, "r²SCAN_gap_with_the_coupling_eV": 3.05, "valence_top_at": "X", "conduction_bottom_at": "Γ", "valence_spin_splitting_meV": 0, "valence_spin_splitting_coefficient_α_eV_Å": 0, "conduction_spin_splitting_meV": 0, "conduction_spin_splitting_coefficient_α_eV_Å": 0}, "structure": {"cell": {"a": 8.043}, "sites": [["K", "8c", 0.25, 0.25, 0.25], ["Na", "4a", 0, 0, 0], ["Al", "4b", 0.5, 0.5, 0.5], ["H", "24e", 0.2807, 0, 0]], "relaxed_in": "r²SCAN", "starting_structure": "a calculated one from the Materials Project"}, "ground_state": {"method": "r²SCAN", "program": "dft", "energy_above_hull_meV_per_atom": 0, "magnetic_order": "none"}, "notes_on_the_results": {"notes": ["Without the coupling, neither edge is a threefold level that lies clear of the other bands, so no split-off energy is given."]}, "run_times": {"this_property": ["r²SCAN+SOC single point with band energies (10 atoms, 4×4×4 k-mesh, with a search for the band edges over many further k-points): 5 s on 16 vCPUs (AMD EPYC)."]}}